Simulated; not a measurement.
{"formula": "WS2", "space_group": "P6_3/mmc", "property": "point defect", "of": {"defect": "La on W's site"}, "method": {"name": "DD-RSH-CAM supercell at one k-point, with the atoms relaxed from where r²SCAN+rVV10 left them after a search in PBEsol, and corrected for its size, with r²SCAN+rVV10's changes of energy in a larger supercell of 114 atoms", "program": "VASP 6.6.1, with our DFT code for the band gap and the permittivities, our DFT code for the step to the valence-band top and the gap's change on relaxing, and pydefect 0.10.1 for the correction", "known_error": "This sort of defect wasn't checked systematically, but donors' levels deeper than 0.1 eV were 0.4 eV from measured ones on average, and anion vacancies' 0.2 eV; those tests had no larger supercell and no relaxation in the hybrid. This method failed a later check on impurities of many sorts, though it would have passed without the cases in Ge. It missed 6 of 24 measured levels, and we allowed at most a fifth. With each missed one put at a band edge, it was off by 19% of the gap on average, and a guess of mid-gap by 28%. That leaves out 82 more, which it hadn't settled or hadn't been run for. Of the 17 in hosts other than Ge it missed 3, and was off by 14%, against that guess's 25%. Any check of this hybrid's levels against measurement, here or in the notes, used r²SCAN's step from the supercell's highest filled level to the valence-band top. None was repeated with the hybrid's own step, which is used here. That step is calculated in our DFT code, and is taken to be the same in VASP."}, "notes": ["Charges from +1 to −2 were calculated, in a supercell of 54 atoms whose images lie 9.5 Å apart. There, at one mean-value k-point, away from Γ, VASP relaxed 16 defect structures with PBEsol, and then, with r²SCAN+rVV10, the best at each charge that the defect held. A relaxation stops, often at its first step in the second functional, once it is predicted to gain under 4 meV more in the first or 8 meV in the second, and that gain is counted. One that runs out of steps may have up to 50 meV left. The size correction (after Kumagai and Oba) uses a static permittivity of 5.4 to 13.3 by axis.", "Where La has a partly filled d or f shell, its levels are less sure, since its starting structures and spins come from semilocal functionals, and a hybrid too can misplace such a shell.", "The remaining notes are on the crystal's structure and ground state.", "The gap in r²SCAN+rVV10 is typically 20 to 30% too narrow, by our tests."], "caution": "Some of these results are doubtful; see the notes after them.", "structure": {"cell": {"a": 3.17, "c": 12.492}, "sites": [["W", "2c", "1/3", "2/3", 0.25], ["S", "4f", "1/3", "2/3", 0.6249]], "relaxed_in": "r²SCAN+rVV10", "starting_structure": "a measured one from the Crystallography Open Database"}, "values": {"host_band_gap_eV": 1.62, "stable_charges": [0, -1, -2], "further_charges_may_be_stable": true, "transition_levels": [{"charges": "0/-1", "above_valence_band_eV": 0.4, "below_conduction_band_eV": 1.21}, {"charges": "-1/-2", "above_valence_band_eV": 0.8, "below_conduction_band_eV": 0.81}], "capture_of_a_carrier": {"charge_before": 0, "captures": "electron", "zero_phonon_line_eV": 1.21, "relaxation_energy_eV": 0.03, "mean_phonon_energy_meV": null, "huang_rhys_factor": null, "classical_barrier_to_nonradiative_capture_eV": null, "emission_peak_if_radiative_eV": 1.19, "emission_width_at_300_K_eV": 0.09}}, "ground_state": {"method": "r²SCAN+rVV10", "program": "our DFT code", "energy_above_hull_meV_per_atom": 0, "magnetic_order": "none"}, "notes_on_the_results": {"notes": ["VASP then relaxed the perfect cell and four of the defect's structures in DD-RSH-CAM, on the same lattice but without dispersion forces. The perfect cell's atoms moved by up to 0.02 Å, which gained 0.17 eV, and the defect's structures were given the same moves beforehand. The valence-band top is the perfect cell's highest level, moved by DD-RSH-CAM's own step from its k-point to the true top, and the gap of 1.6 eV is DD-RSH-CAM's by our DFT code. These values leave out spin–orbit coupling, which narrows the ground state's gap by 0.05 eV. The step from the perfect cell's highest filled level to the valence-band top is 0.38 eV, by two DD-RSH-CAM runs in our DFT code: the relaxed perfect supercell at its one k-point, and the crystal's own cell on a k-mesh, with its atoms given that part of the supercell's moves which keeps the crystal's symmetry. Having only one k-point shifts that level, usually downwards through the exact exchange, and counting the step from it cancels that error. DD-RSH-CAM's share of exact exchange falls from 100% at short range to 9% at long range, which is the inverse of the crystal's electronic permittivity, and is half way between at 0.3 Å. Where a band edge is made of d levels whose shell isn't full, DD-RSH-CAM's gap can be far too wide: by 1 to 3 eV in the monoxides from MnO to NiO (Liu et al., 2020, J. Phys.: Condens. Matter 32, 015502). In our tests it is 0.7 eV too wide in TiO₂, whose shell is empty, and in LiCoO₂, whose cobalt has no moment, it is 6.5 eV where HSE06 gives 4.2.", "With r²SCAN+rVV10, VASP also relaxed the states that are stable or nearly so in a larger supercell, of 114 atoms whose images lie 13.8 Å apart, and corrected them likewise. That changed their energies by −0.66 eV at 0, −0.51 eV at −1 and −0.69 eV at −2. DD-RSH-CAM wasn't run in that cell, and its energies at those charges are given the same changes. A still larger cell might move a level by up to as much again, either way.", "Not every state passed its checks in the larger supercell: at a charge of +1, a carrier that was held in the first cell didn't stay localised there. So that cell gives no settled energy at a charge of +1. Any figure for that charge is only rough, and takes its change from the nearest states that passed, as −0.66 eV at +1.", "As the Fermi level rises through the gap, the defect's charge goes from 0 to −1, then −2. (0/−1) lies 0.40 eV above the valence-band top and 1.21 eV below the conduction-band bottom. (−1/−2) lies 0.80 eV above the valence-band top and 0.81 eV below the conduction-band bottom. It isn't known whether the defect can turn positive.", "At a charge of −1, with two unpaired electrons and 81% of the atoms' spin on six W, it has 6 S at 2.68 Å and 5 W at 3.27 Å, where W had 6 S at 2.39 Å and 5 W at 3.17 Å. At a charge of −2, with one unpaired electron and 77% of the atoms' spin on four W, it has 6 S at 2.67 Å and 5 W at 3.25 Å, where W had 6 S at 2.39 Å and 5 W at 3.17 Å. At a charge of 0, with one unpaired electron and 87% of the atoms' spin on six W, it has 6 S at 2.68 Å, where W had 6 S at 2.39 Å.", "The defect's own relaxation in DD-RSH-CAM gained 0.02 eV at +1, 0.01 eV at 0, 0.01 eV at −1 and 0.01 eV at −2.", "At a charge of 0 the defect can capture an electron from the conduction-band bottom, which frees 1.21 eV. The atoms then move, by 0.6 amu^½ Å in mass-weighted distance, and give 0.03 eV to phonons, so the emission peaks at 1.19 eV. They relax too little within the cell for the phonons' energy to be told from noise, but by a classical estimate the band is 0.09 eV wide at half its height at 300 K. As it came, that energy is 33 meV, for a Huang–Rhys factor of 0.8, which is only for information. The two states' parabolas cross 13.0 eV up, which is the classical barrier to capture without light. Any error in DD-RSH-CAM's gap passes into these energies. With so little relaxation the barrier can't be told from noise either. This hybrid's light wasn't checked against measurement.", "No charge more negative than −2 was calculated, though it may reach one, so a level may be missing. This La has three valence electrons fewer than the W that it replaces, so the defect could take electrons as far as a charge of −3, and may well have further acceptor levels. Each charge's spin was chosen at a k-point that splits degenerate levels, and in PBEsol unless another came close there, so a higher one may be the true one. At a charge of 0, −1 and −2 the larger supercell changed the energy by far more than is usual, so the two cells may have relaxed to different structures, and the energies and levels there are less sure. Only the nearest neighbours are listed, so longer bonds may be left out.", "In r²SCAN another spin lay about as low at a charge of 0 and −1. The hybrid may not have been run with that spin, so such a charge may be more stable than it seems here."]}, "run_times": {"this_property": ["Our DFT code, r²SCAN DFPT permittivity and Born charges with their ground state (6 atoms, 243 k-points, further k-points of its own for the field's response): 30 s on 4 vCPUs (AMD EPYC).", "Our DFT code, RPA@r²SCAN dielectric matrix at one q-point with its ground state (6 atoms, 9 k-points, 976 empty bands, 150 eV screening cutoff): 7 s on 16 vCPUs (AMD EPYC).", "Our DFT code, DD-RSH-CAM single point (6 atoms, 243 k-points): 22 s on 16 vCPUs (AMD EPYC).", "Our DFT code, DD-RSH-CAM's screened stand-in single point with band energies (6 atoms, 243 k-points, bands at 4 k-points): 52 s on 16 vCPUs (AMD EPYC).", "Our DFT code, r²SCAN single point, 2 runs (6 atoms): 5 s (98 k-points) and 5 s (432 k-points) on 4 vCPUs (AMD EPYC).", "Our DFT code, r²SCAN single point with band energies, 4 runs (6 atoms): from 4 s (98 k-points, bands at 7 k-points) to 5 s (98 k-points, bands at 21 k-points) on 4 vCPUs (AMD EPYC), summing to 18 s.", "Our DFT code, HSE06 single point with band energies (6 atoms, 243 k-points, bands at 4 k-points): 33 s on 16 vCPUs (AMD EPYC).", "Our DFT code, r²SCAN DFPT Γ-point phonons, permittivity and Born charges with their ground state (6 atoms, 243 k-points, further k-points of its own for the field's response): 18 s on 16 vCPUs (AMD EPYC).", "pydefect, finite-size charge corrections, 23 runs: 2 to 4 s each on 4 vCPUs (AMD EPYC), summing to 71 s.", "Our DFT code, DD-RSH-CAM single point of the perfect supercell for the step to the valence-band top (54 atoms, 1 k-point): 14 s on 16 vCPUs (Intel Xeon).", "Our DFT code, DD-RSH-CAM single point with band edges, on the relaxed atoms, for the step to the valence-band top (6 atoms, 162 k-points): 57 s on 16 vCPUs (Intel Xeon).", "Our DFT code, DD-RSH-CAM single point with band edges for the step to the valence-band top (6 atoms, 162 k-points): 45 s on 16 vCPUs (Intel Xeon).", "Its runs, timed or not, include those on the perfect crystal, and the semilocal search for the defect's structures."]}}